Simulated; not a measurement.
{"formula": "SiSe2", "space_group": "P2_1/c", "property": "point defect", "of": {"defect": "O on Se's site", "site": ["Se", "4e", 0.4929, 0.1918, 0.7288]}, "method": {"name": "HSE06 supercell at one k-point, with the atoms held where r²SCAN+rVV10 left them after a search in PBEsol, and corrected for its size", "program": "VASP 6.6.1, with our DFT code for the band gap and the permittivities, and pydefect 0.10.1 for the correction", "known_error": "This sort of defect wasn't checked systematically, but donors' levels deeper than 0.1 eV were 0.3 eV from measured ones on average, and anion vacancies' 0.5 eV."}, "notes": ["Charges from +2 to −2 were calculated, in a supercell of 72 atoms whose images lie 9.6 Å apart. There, at one mean-value k-point, away from Γ, VASP relaxed 18 defect structures with PBEsol, and then, with r²SCAN+rVV10, the best at each charge that the defect held. A relaxation stops, often at its first step in the second functional, once it is predicted to gain under 4 meV more in the first or 8 meV in the second, and that gain is counted. One that runs out of steps may have up to 50 meV left. The size correction (after Kumagai and Oba) uses a static permittivity of 5.0 to 7.2 by axis. Of three sites it is on the one that is lowest at a charge of 0, by 0.16 and 0.16 eV in PBEsol. Its other charges were started only there, and on another site its levels may differ. Of the four sites that Se has, only three were calculated.", "VASP then ran HSE06 on one of the defect's structures and on the perfect cell, with the atoms held. Those are the states that were stable in r²SCAN or might become so, and the hybrid hasn't tested any other charge. The valence-band top is the perfect cell's highest level, moved by r²SCAN's step from its k-point to the true top, and the gap of 3.2 eV is HSE06's by our DFT code.", "An electron that might trap itself beside it wasn't sought. Only the nearest neighbours are listed, so longer bonds may be left out.", "The remaining notes are on the crystal's structure and ground state.", "The gap in r²SCAN+rVV10 is typically 20 to 30% too narrow, by our tests."], "caution": "Some of these results are doubtful; see the notes after them.", "structure": {"cell": {"a": 6.302, "b": 16.984, "c": 6.173, "beta": 100.23}, "sites": [["Si", "4e", 0.1231, 0.0644, 0.1221], ["Si", "4e", 0.3649, 0.1951, 0.3578], ["Se", "4e", 0.0084, 0.0488, 0.7524], ["Se", "4e", -0.0024, 0.6809, 0.2584], ["Se", "4e", 0.4929, 0.1918, 0.7288], ["Se", "4e", 0.4856, 0.0778, 0.2434]], "relaxed_in": "r²SCAN+rVV10", "starting_structure": "a calculated one from the Materials Cloud three-dimensional crystals database, as copied in the data set Massive Atomic Diversity"}, "values": {"host_band_gap_eV": 3.24, "stable_charges": [0], "transition_levels": []}, "ground_state": {"method": "r²SCAN+rVV10", "program": "our DFT code", "energy_above_hull_meV_per_atom": 0, "magnetic_order": "none"}, "notes_on_the_results": {"notes": ["The defect is neutral at every Fermi level, with no level found in the gap. No positive state was found to be stable in the gap. No negative state was found to be stable in the gap.", "Counting from the valence-band top, the study from r²SCAN+rVV10's energies, in the same gap, has no level in the gap.", "At a charge of 0, it has 2 Si at 1.66 Å, where Se had 2 Si at 2.29 Å, and lies 0.9 Å off the site.", "HSE06 often makes so wide a gap too narrow, by a few tenths of an eV or, in the widest, by over 2 eV, so levels may lie further from one edge or both than is given, and one just inside the true gap may be missed."]}, "run_times": {"this_property": ["Our DFT code, r²SCAN single point, 2 runs (24 atoms): 21 s (16 k-points) and 58 s (64 k-points) on 4 vCPUs (Intel Xeon 6975P-C).", "Our DFT code, r²SCAN single point with band energies, 4 runs (24 atoms): from 17 s (30 k-points, bands at 4 k-points) to 80 s (16 k-points, bands at 30 k-points) on 4 vCPUs, summing to 3.1 min.", "Our DFT code, HSE06 single point with band energies (24 atoms, 16 k-points, bands at 2 k-points): 3.0 min on 32 vCPUs (AMD EPYC).", "Our DFT code, r²SCAN DFPT Γ-point phonons, permittivity and Born charges with their ground state (24 atoms, 30 k-points, further k-points of its own for the field's response): 8 s on one H100 GPU.", "pydefect, finite-size charge corrections, 16 runs: 2 to 3 s each on 4 vCPUs (AMD EPYC), summing to 39 s.", "Its runs, timed or not, include those on the perfect crystal, and the semilocal search for the defect's structures."]}}